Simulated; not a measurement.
{"formula": "KBiTe2", "space_group": "R-3m", "property": "band gap", "method": {"name": "HSE06, without phonons or spin–orbit coupling, but for the values that name the coupling", "program": "dft", "known_error": "In our tests on 56 compounds of Tl, Pb or Bi, HSE06 without spin–orbit coupling missed the measured gap by 0.5 eV on average, and was usually too wide."}, "notes": ["HSE06's band edges were sought on its k-mesh, at points where the ground state's bands lie at or near their edges, and where its own levels pointed to a narrower gap. So a place that symmetry doesn't fix is usually taken from those bands, and is only rough.", "The change that spin–orbit coupling makes to the gap is from HSE06 made self-consistent with it.", "The gap with the coupling is the one to compare with measurement.", "In our tests on 16 gaps under 4 eV, HSE06 with the coupling was 0.2 eV narrower than measured on average, and it can be 1 eV narrower in an ionic crystal.", "Coordinates of k are in the reciprocal axes of the conventional cell."], "structure": {"cell": {"a": 4.53, "c": 24.556}, "sites": [["K", "3a", 0, 0, 0], ["Bi", "3b", 0, 0, 0.5], ["Te", "6c", 0, 0, 0.2385]], "relaxed_in": "r²SCAN+rVV10", "starting_structure": "a calculated one, made by putting other elements into a structure from the Materials Project or the Crystallography Open Database and relaxing it with the learned potential PET-OMat"}, "values": {"band_gap_eV": 1.65, "gap_type": "indirect", "valence_top_at": "near k = (0.1, 0.1, 0.03)", "conduction_bottom_at": "zone-boundary point k = (0, 0, 1.5)", "least_direct_gap_eV": 1.89, "least_direct_gap_at": "zone-boundary point k = (0, 0, 1.5)", "band_gap_with_spin_orbit_eV": 0.82, "least_direct_gap_with_spin_orbit_eV": 0.92}, "ground_state": {"method": "r²SCAN+rVV10", "program": "dft", "energy_above_hull_meV_per_atom": 0, "band_gap_eV": 1.43, "band_gap_with_spin_orbit_eV": 0.69, "magnetic_order": "none"}, "run_times": {"this_property": ["HSE06 single point with band energies, 2 runs (4 atoms): 8 s (32 k-points, bands at 2 k-points) and 17 s (108 k-points, bands at 4 k-points) on 16 vCPUs (AMD EPYC).", "HSE06+SOC single point with band energies (4 atoms, 32 k-points, bands at 2 k-points): 33 s on 16 vCPUs (AMD EPYC).", "Together these used 15 vCPU-minutes."]}}